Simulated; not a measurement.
{"formula": "NbFe4Au", "space_group": "F-43m", "property": "Mössbauer parameters", "of": {"nucleus": "197Au"}, "method": {"name": "r²SCAN", "program": "dft", "known_error": "In our tests on ten salts, and no alloy, its splittings missed the measured ones by 0.4 mm/s on average, and by as much where they were small."}, "notes": ["The parameters are for atoms at rest. They are calculated with harder PAW data than usual. Velocities are for the γ ray of 77.3 keV.", "The hyperfine field rests on the calculated magnetic order, leaves out its orbital and dipolar parts, which can be as large, and isn't given as a value. It has hardly been tested at this nucleus, and may be several times off.", "The line was fitted to shifts from −1.47 to +2.45 mm/s, so one outside that range may be further off.", "The values leave out spin–orbit coupling.", "The remaining notes are on the crystal's structure and ground state.", "r²SCAN puts the magnetic metals Cr, Fe and Co too low in energy beside many of their compounds, so one that has been made can seem unstable, most of all where that element is among its competing phases.", "r²SCAN can give a metal moments that are too large, or that the real one lacks, and can choose the wrong order."], "values": {"sites": {"Au": {"isomer_shift_mm_per_s": null, "quadrupole_splitting_mm_per_s": 0, "contact_hyperfine_field_T": null}}}, "structure": {"cell": {"a": 6.87}, "sites": [["Nb", "4a", 0, 0, 0], ["Fe", "16e", 0.6261, 0.6261, 0.6261], ["Au", "4c", 0.25, 0.25, 0.25]], "relaxed_in": "r²SCAN", "starting_structure": "a calculated one from the Open Quantum Materials Database"}, "ground_state": {"method": "r²SCAN", "program": "dft", "energy_above_hull_meV_per_atom": 35, "magnetic_order": "ferrimagnetic"}, "notes_on_the_results": {"notes": ["At Au the isomer shift comes out as +2.77 mm/s.", "At Au the calculation gives a contact hyperfine field of +20.4 T, counted as positive along the crystal's net spin moment.", "By Löwdin's projections, Au's d orbitals hold 9.57 electrons. These counts move charge from anions to cations, so they compare only between sites with like neighbours, and to about 0.03 electron.", "The isomer shift is against a source in Pt, from the density at the nucleus by a straight line that is fitted to the measured shifts of 12 sites. It misses those by nearly a fifth of their range, so the shift isn't given as a value."]}, "run_times": {"this_property": ["r²SCAN single point with electric field gradients (6 atoms, 17×17×17 k-mesh, spin-polarised, 800 eV cutoff): 55 s on 16 vCPUs (AMD EPYC).", "r²SCAN single point with electric field gradients (6 atoms, 13×13×13 k-mesh, spin-polarised, 800 eV cutoff): 2.1 min on 4 vCPUs (AMD EPYC).", "r²SCAN single point (6 atoms, 10×10×10 k-mesh, spin-polarised): 51 s on 4 vCPUs (AMD EPYC).", "Together these used 26 vCPU-minutes."]}}